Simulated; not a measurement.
{"formula": "Cs2ReBr6", "space_group": "Fm-3m", "property": "magnetic ground state among collinear orders", "method": {"name": "r²SCAN+rVV10", "program": "dft", "known_error": "On insulators without a U in our tests, it told rightly whether a magnet has a net moment or is an antiferromagnet in 124 of 135, missed measured ordered moments by 0.4 μB on average, and gave an order to 9 of 22 that really have none. Its competing phases and elements may have used any of our builds. Put on one zero, their energies agreed within 0.13 meV per atom in nine of ten, but about one magnetic run in fifty ended in another state."}, "notes": ["The moments are spins alone, and a site's is that within a sphere whose radius is about 0.4 of its atom's shortest bond. That holds only a third to three quarters of a 4d or 5d ion's spin.", "The values with spin–orbit coupling rest on a further run, with no atom moved and the spins started along c. All the others leave it out.", "Without a U, the gap in r²SCAN+rVV10 of a compound with moments on an open d shell can be several times too narrow.", "The magnetic orders were compared without spin–orbit coupling, which is strong on Re, and can change which is lowest."], "caution": "Some of these results are doubtful; see the notes after them.", "structure": {"cell": {"a": 10.636}, "sites": [["Cs", "8c", 0.25, 0.25, 0.25], ["Re", "4a", 0, 0, 0], ["Br", "24e", 0.2373, 0, 0]], "relaxed_in": "r²SCAN+rVV10", "starting_structure": "a calculated one, made by putting other elements into a structure from the Materials Project or the Crystallography Open Database and relaxing it with the learned potential PET-OMat"}, "values": {"magnetic_order": "antiferromagnetic", "kind_of_order_is_decided_in_this_method": true, "net_moment_μB_per_formula_unit": 0.0, "site_moments_μB": {"Re": [1.98, -1.98], "Br": [0.04, -0.04]}, "with_spin_orbit": {"sizes_of_spin_moments_μB": {"Re": 1.93}}, "without_it_on_the_same_k_points": {"sizes_of_spin_moments_μB": {"Re": 1.98}}, "list_of_orders": [{"order": "the ground state's order (spins opposed in 2/3 of the Re–Re pairs at 7.52 Å)", "energy_meV_per_magnetic_atom": -11.0}, {"order": "spins opposed in half of the Re–Re pairs at 7.52 Å", "energy_meV_per_magnetic_atom": -8.4}, {"order": "parallel spins", "energy_meV_per_magnetic_atom": 0}, {"order": "no moments", "energy_meV_per_magnetic_atom": 1361}]}, "ground_state": {"method": "r²SCAN+rVV10", "program": "dft", "energy_above_hull_meV_per_atom": 0}, "notes_on_the_results": {"notes": ["By their coarse meshes of k-points, the list's energies can be several meV off.", "Spins are opposed in 2/3 of the Re–Re pairs at 7.52 Å and in none at 10.64 Å. The spins form alternating (100) layers, 5.3 Å apart. With its spins parallel, the net moment is 3.00 μB per formula unit, which counts the spin outside the spheres too.", "This is the lowest state found from four collinear starts. The list's distances and energies, per Re, are from rougher runs with fewer k-points, on the structure relaxed from parallel spins. With the full k-points, and relaxed only where that promised a gain, this state lies 11.0 meV per Re below parallel spins. Relaxing this order promised next to no gain, so its structure is the one to which the parallel start relaxed. In the list, the state at +1361 is a metal."]}}